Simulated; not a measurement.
{"formula": "Na2Se3", "space_group": "Pnma", "property": "point defect", "of": {"defect": "interstitial H"}, "method": {"name": "r²SCAN supercell at one k-point, searched from several starting structures in PBEsol, corrected for its size, and set against HSE06's band edges", "program": "VASP 6.6.1, with our DFT code for the band edges and the permittivity, and pydefect 0.10.1 for the correction"}, "notes": ["Charges from +1 to −1 were calculated, in a supercell of 80 atoms whose images lie 11.9 Å apart. There, at one mean-value k-point, away from Γ, VASP relaxed twelve defect structures with PBEsol, and then, with r²SCAN, the best at each charge that the defect held. A relaxation stops, often at its first step in the second functional, once it is predicted to gain under 4 meV more in the first or 8 meV in the second, and that gain is counted. One that runs out of steps may have up to 50 meV left. The size correction (after Kumagai and Oba) uses a static permittivity of 6.0 to 18.8 by axis.", "H₂ is taken as no richer than at 1000 K and 1 bar, and all else is at 0 K.", "Only its likeliest places were calculated, so a lower one may have been missed. Only the nearest neighbours are listed, so longer bonds may be left out."], "caution": "The crystal's structure or ground state is in some doubt; see the notes after the results.", "structure": {"cell": {"a": 14.012, "b": 8.409, "c": 4.204}, "sites": [["Na", "8d", 0.1216, 0.0265, 0.2003], ["Se", "4c", 0.0204, 0.25, 0.647], ["Se", "4c", 0.2455, 0.25, 0.843], ["Se", "4c", 0.3813, 0.25, 0.197]], "relaxed_in": "r²SCAN", "starting_structure": "a guess, made by putting other elements into another crystal's structure, and relaxing or resizing it with learned potentials"}, "values": {"host_band_gap_eV": 1.4, "stable_charges": [1, -1], "transition_levels": [{"charges": "+1/-1", "above_valence_band_eV": 0.55, "below_conduction_band_eV": 0.85}], "formation_energy_with_fermi_level_at_valence_band_top_eV": {"+1": 0.9, "0": 1.64, "-1": 2.0}, "formation_energy_with_fermi_level_in_mid_gap_eV": 1.3, "growth_for_these_energies": {"favours_the_defect": "most", "chemical_potentials_from_elements_at_0_K_eV": {"H": -0.71}, "in_equilibrium_with": ["H₂ gas at 1000 K and 1 bar"]}, "capture_of_a_carrier": {"charge_before": 0, "captures": "hole", "zero_phonon_line_eV": 0.74, "relaxation_energy_eV": 0.58, "mean_phonon_energy_meV": 14, "huang_rhys_factor": 40.3, "classical_barrier_to_nonradiative_capture_eV": 0.01, "emission_peak_if_radiative_eV": null, "emission_width_at_300_K_eV": null}}, "ground_state": {"method": "r²SCAN", "program": "our DFT code", "energy_above_hull_meV_per_atom": 0, "magnetic_order": "none"}, "notes_on_the_results": {"notes": ["Aligned by the mean electrostatic potential, HSE06's valence-band top lies 0.36 eV below r²SCAN's, and its conduction-band bottom 0.24 eV above r²SCAN's, whose gap is 0.79 eV with the supercell's settings. Unless it is said below, a deep level stays put while those edges move, so its depth changes by that edge's shift.", "The level (+1/−1) takes more than one electron at once (negative U), and there the charge 0 lies 0.19 eV higher.", "At a charge of +1, it has 1 Se at 1.50 Å. At a charge of −1, it has 1 Se at 1.51 Å, and one Se atom has moved 1.4 Å away from it.", "At a charge of 0 the defect can capture a hole from the valence-band top, which frees 0.74 eV. The atoms then move, by 6.2 amu^½ Å in mass-weighted distance, and give 0.58 eV to phonons, so the emission peaks at 0.16 eV. Of that relaxation, 0.08 eV is the correction for the cell's size, mostly for the ions' polarisation beyond it. The motion and its forces are only those within the cell. By the forces that set off that motion, the phonons' mean energy is 14 meV, and so the Huang–Rhys factor is 40. That makes the band 0.21 eV wide at half its height in the cold, and 0.41 eV at 300 K. The two states' parabolas cross 0.01 eV up, which is the classical barrier to capture without light. Any error in HSE06's gap passes into these energies. This capture is at the level (+1/0), 0.74 eV above the valence-band top and 0.66 eV below the conduction-band bottom. That isn't among the levels above, since the state at a charge of 0 misses being stable by 0.19 eV where it comes nearest. In that state, with one unpaired electron and 61% of the atoms' spin on two Se, it has 1 Se at 1.49 Å. Stiff modes rule the phonons' mean energy, so the Huang–Rhys factor is a lower bound. By these energies so much of what the capture frees goes to phonons that it would hardly give light, so its peak and width are only for information. In our tests in GaN, this method's emission peaks were 0.15 to 0.9 eV too low.", "H is bonded at −1 as it is at +1, so it isn't a hydride there, and the two electrons are on the host.", "The remaining notes are on the crystal's structure and ground state.", "Learned potentials relaxed some other structures of this formula and put them higher, and DFT didn't calculate them, so one may still be lower.", "At its size, the gap in r²SCAN is typically 20 to 40% too narrow, by our tests, and can be under half the real one."], "on_the_method": {"known_error": "This sort of defect wasn't checked systematically, but donors' levels deeper than 0.1 eV were 0.4 eV from measured ones on average, and anion vacancies' 0.6 eV; formation energies were 0.5 eV off for Schottky and Frenkel pairs, nearly all in halides, and a like calculation of neutral oxygen vacancies was 0.8 eV off."}}, "run_times": {"this_property": ["Our DFT code, r²SCAN single point (20 atoms, 30 k-points): 29 s on 4 vCPUs (Intel Xeon).", "Our DFT code, HSE06 single point with band energies (20 atoms, 32 k-points, bands at 2 k-points): 2.7 min on 32 vCPUs (Intel Xeon).", "Our DFT code, r²SCAN single point with band energies (20 atoms, 42 k-points, bands at 4 k-points): 45 s on 4 vCPUs (Intel Xeon).", "Our DFT code, r²SCAN DFPT Γ-point phonons, permittivity and Born charges with their ground state (20 atoms, 48 k-points, further k-points of its own for the field's response): 3.3 min on 16 vCPUs (Intel Xeon).", "Our DFT code, r²SCAN DFPT Γ-point phonons with their ground state (20 atoms, 180 k-points): 4.6 min on 16 vCPUs (Intel Xeon).", "pydefect, finite-size charge corrections, 26 runs: 2 to 6 s each on 4 vCPUs (AMD EPYC), summing to 97 s.", "Its runs, timed or not, include those on the perfect crystal, and any on an element, but not those behind its hull of competing phases."]}}